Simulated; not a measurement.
{"formula": "KHgMnBr5", "space_group": "C2/c", "property": "band gap", "method": {"name": "HSE06, without phonons or spin–orbit coupling, but for the values that name the coupling", "program": "dft", "known_error": "We have no test on such magnets, and in our tests on 44 magnetic insulators of 3d metals HSE06 missed the measured gap by 0.7 eV on average."}, "notes": ["Whether the gap is direct is judged in the zone of the magnetic cell, which is twice as large as the crystal's primitive cell and folds its bands.", "Excitations within a partly filled d shell can absorb light far below this gap.", "That is with the moments along c, and is only an estimate, since a magnet's band edges may be other states in the two methods.", "The remaining notes are on the crystal's structure and ground state.", "r²SCAN+U+rVV10 can choose the wrong magnetic order, or give one to a crystal that really has none."], "structure": {"cell": {"a": 9.24, "b": 12.504, "c": 9.556, "beta": 111.1}, "sites": [["K", "4e", 0, 0.3576, 0.25], ["Hg", "4a", 0, 0, 0], ["Mn", "4e", 0, 0.6826, 0.25], ["Br", "4e", 0, 0.0907, 0.25], ["Br", "8f", 0.1338, 0.2045, 0.618], ["Br", "8f", 0.1786, 0.4318, 0.9573]], "relaxed_in": "r²SCAN+U+rVV10 (U = 1.7 eV on Mn)", "starting_structure": "a calculated one from the Alexandria database"}, "values": {"band_gap_eV": 2.55, "gap_type": "direct", "least_direct_gap_eV": 2.55, "band_gap_with_spin_orbit_eV": 2.52, "sizes_of_the_largest_moments_within_atomic_spheres_μB": {"Mn": 4.42}}, "ground_state": {"method": "r²SCAN+U+rVV10", "program": "dft", "energy_above_hull_meV_per_atom": 62, "band_gap_eV": 1.9, "band_gap_with_spin_orbit_eV": 1.87, "magnetic_order": "antiferromagnetic"}, "notes_on_the_results": {"notes": ["The gap with spin–orbit coupling is HSE06's, less the 0.03 eV that the coupling takes from the gap in r²SCAN+U+rVV10 on this structure."]}, "run_times": {"this_property": ["HSE06 single point with band energies (32 atoms, 6 k-points, bands at 6 k-points, spin-polarised): 2.0 min on 32 vCPUs (Intel Xeon)."]}}